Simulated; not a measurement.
{"fragment": "NbBr5", "formula": "NbBr5", "covered_by": "I*, 8 in the cell, or 5.2 a nm²", "face": "NbSi₂(10-12)", "about": "Part of a network of reactions for the thermal atomic layer deposition of NbSi2 on itself. The slab was cut from the crystal at rev-vdW-DF2's lattice (a = 4.810, c = 6.607 Å), and is 7.6 Å thick, with its lowest 52% of atoms held and Si outermost. In rev-vdW-DF2 it had the lowest surface energy, by only 1 to 3%, of 24 endings of 6 low-index faces that aren't polar, each in its smallest cell, at chemical potentials midway between those of the film's equilibria with its two neighbouring solids. In rev-vdW-DF2's tests of this slab with Cl, CO and an adatom, a finer k-mesh than the energies' moved an energy of adsorption by up to 0.006 eV (0.5%), a wider cell (where the site was the same) by 0.01 eV (1.0%), and more held layers by 0.03 eV (2.5%), where the percentages are of those energies' mean size.", "method": "Plane-wave PAW DFT in our DFT code. rev-vdW-DF2 made the structures and vibrations, from starts that learned potentials proposed, and r²SCAN+rVV10, optB88-vdW and RPBE are single points on those structures. optB88-vdW is close kin to rev-vdW-DF2, so their agreement shows little. RPBE has no dispersion, so it binds large fragments too weakly, to the slab and to each other. A star marks what is adsorbed. Energies are electronic, with no zero-point energy unless they say so. PET-MAD ran with D3 dispersion. The slab is Nb27Si60, with its lowest 45 atoms held, in a cell of 1.53 nm² by 27.5 Å, with a dipole correction. Its k-mesh is 2×2 shifted for structures and 3×3 shifted for energies, which are extrapolated from a Gaussian smearing of 0.2 eV. Each energy had a search for lower electronic states. rev-vdW-DF2's also tested for a magnet, and the other methods have spin only where it found one. In a bond or a structure the slab's atoms are marked (s) and the layer's (l), and z is from the slab's highest atom under the layer alone. Atoms count as bonded within 1.22 times the sum of their covalent radii plus 0.1 Å, and hollows of different stacking aren't told apart. Wavenumbers are with the slab held still, so by the reduced mass the stretch of a bond to one of its atoms is too low, by up to about half where that atom is much the lighter. The layer is held still too, so the stretch of a heavy atom's bond to one of its light atoms can be several times too low. The layer's copies are spectators, and whatever the equation names is added to them. Every structure has that same count, which stay whole on the slab but are arranged anew, and its energy is taken against the layer alone, as its own search arranged it, which needn't be the lowest way. What is added can squeeze the spectators into the rest of a small cell, which can cost more than on a wide face at this coverage. Only a metal atom that is added, bare or in a complex, may bond to spectators, and not if one of its ligands is their like. Any other bond to one counts as another species, and so as another step. Whether such a layer would form, or last at a process's temperature, isn't tested here.", "the_layer_alone_in_rev-vdW-DF2": {"copies_by_their_bonds": {"I to 1 Nb and 1 Si": 6, "I to 1 Si": 2}}, "known_errors": ["Against 9 binding energies of H, O and small molecules on Ru, Rh and Ir, derived from measurements, the mean absolute error was 0.33 eV (29% of the mean size) in rev-vdW-DF2, 0.49 (43%) in r²SCAN+rVV10, 0.33 (29%) in optB88-vdW and 0.29 (25%) in RPBE. In rev-vdW-DF2, all of them were too strong. RPBE's error is mostly that of NH₃ and two alkanes, which it binds too weakly or not at all. In rev-vdW-DF2, 7 differences between them of over 0.2 eV (0.61 on average) were 25% off, and 100% had the right sign. So rev-vdW-DF2 missed our pass mark (0.2 eV and 25%, with differences under 50% off and 85% right in sign). Trends between faces are barely tested. No measured case had a halogen, a precursor or a large ligand, or was on Mo or a compound.", "In all 26 whole reactions that were checked against tabulated enthalpies (of metal halides, carbonyls and RuO₄), all four methods put the way from the gaseous precursor to the film too far uphill, by a mean 1.6 to 1.9 eV a molecule (47% to 57% of the mean size). Their spread doesn't show this error, and how it's shared among the steps is unknown.", "That check is of clean faces. Among spectators only two values were checked, water's binding among O on Ru and CO's barrier to burning among O on Rh (with 0.44 of a layer, against the measured 0.5), and the mean absolute error was 0.18 eV (20% of the mean size) in rev-vdW-DF2, 0.33 (37%) in r²SCAN+rVV10, 0.18 (21%) in optB88-vdW and 0.27 (30%) in RPBE. These are too few for a pass.", "A lower arrangement may exist. A fragment that is no step's reactant has seldom had such a start.", "Of 161 random states and tops on covered faces, a search twice as long from another seed found one lower by over 0.1 eV for 29 (18%), by 1.12 eV at most, and only a higher one for 25. It found one for 1 of the 2 that had none.", "In 14 random cases with no spin in the narrower cells, VASP's r²SCAN+rVV10 gave the saddles' heights over their two ends within 0.008 eV of this program's on average (1.0% of their mean size), and 0.04 eV at worst."], "search": "The learned potential PET-MAD relaxed 112 starts, and then 96 changes to the lowest. The starts brought the free molecule down onto the layer or into a hole in it, or took its poses from the clean face, so a lower form may lie behind a barrier. Some were set aside, as it broke up (11 starts); two spectators came within bonding distance (9 starts). Another learned potential relaxed the lowest again. DFT relaxed 6 of the proposed structures.", "reaction": "NbBr5(g) → NbBr5*", "its_energy_eV": {"covered": {"rev-vdW-DF2": -0.89, "r²SCAN+rVV10": -1.0, "optB88-vdW": -1.07, "RPBE": 0.24, "range": "1.31 eV, 164% of their mean size (0.18 eV without RPBE)", "signs": "differ, but only by RPBE's"}, "clean": {"rev-vdW-DF2": -2.9, "r²SCAN+rVV10": -2.97, "optB88-vdW": -2.74, "RPBE": -1.08}}, "rise_from_the_clean_face_eV": {"rev-vdW-DF2": 2.01, "r²SCAN+rVV10": 1.97, "optB88-vdW": 1.66, "RPBE": 1.32, "range": "0.69 eV, 40% of their mean size (0.35 eV without RPBE)", "signs": "agree"}, "entrance": {"about": "A rough estimate of what it costs to get through the layer. PET-MAD pressed the molecule through the layer onto the slab and lifted it off in several ways, and DFT relaxed only the highest point of the lowest one or two, with the height of its centre held and springs that keep its bonds from stretching far, which can raise it. A point whose layer then moved by over 0.8 Å is passed over, so the easiest way in may be lower. It lay 2.6 Å from the slab. That is no saddle, it includes any rearranging of the layer, and the factor has no entropy. In rev-vdW-DF2 it takes 0.9 eV/Å to hold it there, so it's on a steep slope, and the top lies elsewhere. The layer moved by up to 0.3 Å in that relaxation, so a point further in may lie higher.", "above_the_free_molecule_eV": {"rev-vdW-DF2": 0.24, "r²SCAN+rVV10": 0.15, "optB88-vdW": 0.13, "RPBE": 2.27, "range": "2.14 eV, 307% of their mean size (0.11 eV without RPBE)", "signs": "agree"}, "°C": [200, 300, 400], "log10_Boltzmann_factor": {"rev-vdW-DF2": [-2.5, -2.1, -1.8], "r²SCAN+rVV10": [-1.6, -1.3, -1.1], "optB88-vdW": [-1.4, -1.1, -1.0], "RPBE": [-24.1, -19.9, -17.0], "range": [22.7, 18.8, 16.0], "range_without_RPBE": [1.1, 1.0, 0.8]}}, "in_rev-vdW-DF2": {"bonded": "Br to 1 Si", "bonded_on_the_clean_face": "Nb to 2 Nb and 5 Si; Br to 1 Nb (×2); Br to 1 Si (×2)", "bonds_to_the_slab_Å": {"Br5–Si(s)": [2.59]}, "own_bonds_Å": {"Nb1–Br2": 2.43, "Nb1–Br3": 2.46, "Nb1–Br4": 2.43, "Nb1–Br5": 2.71, "Nb1–Br6": 2.46}, "bader_charge_e": -0.38, "bader_charges_e": {"Nb1": 1.85, "Br2": -0.43, "Br3": -0.42, "Br4": -0.41, "Br5": -0.53, "Br6": -0.44}, "work_function_eV": {"the_layer_alone": 4.75, "with_it": 5.08}, "moment_of_the_cell_μB": 0.54, "wavenumbers_cm-1": "10 14 19 25 31 34 40 54 82 92 94 98 115 128 213 264 297 303", "to_the_nearest_spectators_Å": ["Br2–I(l) 3.71", "Br6–I(l) 3.86", "Br4–I(l) 3.90"], "structure_Å": "Nb1 0.00 0.00 4.81; Br2 -0.20 2.30 4.05; Br3 0.20 0.59 7.19; Br4 -2.09 -1.21 5.06; Br5 -0.05 -0.74 2.20; Br6 2.16 -1.18 4.81; Si(s) -0.36 0.42 -0.10; I(l) -0.17 5.25 1.80; I(l) 3.92 -0.93 1.39; I(l) -3.16 -3.86 2.41"}, "notes": ["NbBr5* is bound differently on the clean face (Nb to 2 Nb and 5 Si; Br to 1 Nb (×2); Br to 1 Si (×2)), so the two faces' values are of unlike states."], "doubts": ["Some of these results are doubtful; see the notes after them."], "notes_on_the_results": {"doubts": ["In rev-vdW-DF2 1 of 6 starts of NbBr5* didn't stay as they were. The lowest of those became NbBr4* + Br*, 1.08 eV above the given state, which may be short-lived.", "In rev-vdW-DF2 1 of 5 starts of NbBr5* on the clean face didn't stay as they were. The lowest of those became NbBr3* + 2 Br*, 0.40 eV below the given state, which may be short-lived.", "On PET-MAD 44 of 112 starts of NbBr5* on the clean face broke up, so it may split as it lands. Its state is only the lowest that stayed whole."]}, "run_times": ["a search for a fragment's layers with the learned potential PET-MAD (103 atoms): 1,825 s on 16 vCPUs (AMD EPYC).", "anneals by molecular dynamics, and relaxations with a learned potential, and not DFT (95 atoms): 102 s on one shared H100.", "relaxations with a learned potential, and not DFT, 2 runs (95 to 101 atoms): 1 to 2 s each on one shared H100.", "rev-vdW-DF2 relaxation of a slab in our DFT code, 11 runs (95 to 101 atoms): 91 to 719 s each on 16 vCPUs (AMD EPYC, Intel Xeon).", "rev-vdW-DF2 single point on a slab in our DFT code, with a search for lower electronic states, 4 runs (95 atoms): 25 to 353 s each on 16 vCPUs (AMD EPYC).", "a search for a fragment's poses with the learned potential PET-MAD (93 atoms): 1,424 s on 16 vCPUs (Intel Xeon).", "a search for a fragment's poses among spectators with the learned potential PET-MAD (101 atoms): 1,245 s on 16 vCPUs (AMD EPYC).", "r²SCAN+rVV10 single point on a slab in our DFT code, with a search for lower electronic states, 2 runs (95 atoms): 170 to 211 s each on 16 vCPUs (AMD EPYC).", "optB88-vdW single point on a slab in our DFT code, with a search for lower electronic states, 2 runs (95 atoms): 76 to 77 s each on 16 vCPUs (AMD EPYC).", "RPBE single point on a slab in our DFT code, with a search for lower electronic states, 2 runs (95 atoms): 53 to 89 s each on 16 vCPUs (AMD EPYC, Intel Xeon).", "rev-vdW-DF2 single point on a slab in our DFT code, with a search for lower electronic states, 2 runs (101 atoms): 139 to 166 s each on 32 vCPUs (AMD EPYC).", "rev-vdW-DF2 force constants of an adsorbate by finite differences in our DFT code (101 atoms): 1,453 s on 16 vCPUs (Intel Xeon).", "r²SCAN+rVV10 single point on a slab in our DFT code, with a search for lower electronic states, 2 runs (101 atoms): 220 to 379 s each on 32 vCPUs (AMD EPYC).", "optB88-vdW single point on a slab in our DFT code, with a search for lower electronic states, 2 runs (101 atoms): 116 to 146 s each on 32 vCPUs (AMD EPYC).", "RPBE single point on a slab in our DFT code, with a search for lower electronic states, 2 runs (101 atoms): 113 to 120 s each on 32 vCPUs (AMD EPYC).", "rev-vdW-DF2 relaxation with a molecule's height held in our DFT code, with the learned potential PET-MAD choosing the steps, 2 runs (101 atoms): 186 to 310 s each on 16 vCPUs (AMD EPYC, Intel Xeon)."]}